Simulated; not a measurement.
{"formula": "Mo9Se11", "space_group": "Cmcm", "property": "core-level shift in X-ray photoemission", "of": {"line": "Mo 3d", "reference": "molybdenum, in space group 229"}, "method": {"name": "r²SCAN without spin–orbit coupling, with a core electron lifted to the Fermi level on one atom in a supercell of 40 atoms, and the valence electrons relaxed (ΔSCF). Our own script subtracts the reference crystal's result", "program": "VASP 6.6.1", "known_error": "Our only tests on magnets were ten lines of Fe, Co, Ni, NiO, Co₃Sn₂S₂, CuBi₂O₄ and VN (to which r²SCAN gives moments), of which divalent Cu's lay 1.5 eV below the measured one, and the others from 0.7 below to 0.4 above, while in ionic oxides without moments most lines were about 1 eV too high."}, "notes": ["The sites of Mo are numbered as the structure lists them, and a value without a site is the mean over its atoms.", "A positive shift is a higher binding energy than the reference's. The initial-state part is from the level's depth in the ground state, and the screening part is positive where the hole is screened less well than in the reference. Satellites, vibrations and surfaces are left out.", "The level's depth is from the crystal's own cell, and the screening part from two runs of the supercell with the same settings, with the hole and without. There the hole's atom is a species of its own, and the others may have softer PAW files.", "The reference was calculated at its measured structure.", "The remaining notes are on the crystal's structure and ground state.", "A real form can lie above another if it is made at high pressure or temperature. DFT can also misrank two forms, as r²SCAN puts rutile above anatase, and hcp Co above bcc."], "caution": "The crystal's structure or ground state is in some doubt; see the notes after the results.", "structure": {"cell": {"a": 12.064, "b": 13.185, "c": 11.221}, "sites": [["Mo", "4c", 0, 0.1462, 0.25], ["Mo", "8f", 0, 0.3202, 0.13], ["Mo", "8g", 0.1881, 0.3788, 0.25], ["Mo", "16h", 0.1898, 0.2071, 0.1302], ["Se", "4c", 0, 0.4879, 0.25], ["Se", "8f", 0, 0.1495, 0.019], ["Se", "8g", 0.1442, 0.763, 0.25], ["Se", "8g", 0.1779, 0.0395, 0.25], ["Se", "16h", 0.1735, 0.3803, 0.0195]], "relaxed_in": "r²SCAN", "starting_structure": "a calculated one from the Materials Project"}, "values": {"binding_energy_from_the_fermi_level_eV": 227.17, "binding_energy_shift_eV": -0.73, "initial_state_part_eV": -0.59, "screening_part_eV": -0.14, "binding_energy_from_the_fermi_level_by_site_eV": {"Mo1": 227.03, "Mo2": 226.99, "Mo3": 227.23, "Mo4": 227.27}, "binding_energy_shift_by_site_eV": {"Mo1": -0.87, "Mo2": -0.91, "Mo3": -0.67, "Mo4": -0.63}, "initial_state_part_by_site_eV": {"Mo1": -0.81, "Mo2": -0.9, "Mo3": -0.5, "Mo4": -0.42}, "screening_part_by_site_eV": {"Mo1": -0.06, "Mo2": -0.01, "Mo3": -0.17, "Mo4": -0.21}, "counted_from": "the Fermi level", "reference_counted_from": "the Fermi level"}, "ground_state": {"method": "r²SCAN", "program": "our DFT code", "energy_above_hull_meV_per_atom": 60, "magnetic_order": "antiferromagnetic", "kind_of_order_is_decided_in_this_method": false}, "notes_on_the_results": {"notes": ["The spins were started in the crystal's antiferromagnetic order. The reference, molybdenum, is calculated with no moments allowed, so any shift includes what the moments themselves do.", "The remaining notes are on the crystal's structure and ground state.", "Another structure of this formula, a measured one (COD 4327371) in space group P6_3/m, lies 8 meV per atom below the crystal.", "The magnetic order is undecided, since the lowest states are too close to rank with confidence. DFT often gives a metal weak moments that the real one lacks, so this one's may not be real."]}, "run_times": {"this_property": ["VASP, r²SCAN ground state with its core levels, 2 runs: 26 s (1 atom, 24×24×24 k-mesh) and 42 min (40 atoms, 108 k-points, spin-polarised) on 16 vCPUs.", "VASP, r²SCAN ΔSCF core-level binding energy from a ground state and a core-hole run, 5 runs: from 4.3 min (27 atoms, 4×4×4 k-mesh) to 45 min (40 atoms, 32 k-points, spin-polarised) on 16 vCPUs (AMD EPYC), summing to 2.0 h.", "Together these used 43 vCPU-hours.", "Its runs, timed or not, include those on its reference."]}}